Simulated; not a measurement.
{"formula": "Cs3KBi2O5", "space_group": "Cm", "property": "band gap", "method": {"name": "HSE06, without phonons or spin–orbit coupling, but for the values that name the coupling", "program": "dft", "known_error": "In our tests on 150 semiconductors to which it gave 1 to 4 eV, HSE06 missed the measured gap by 0.3 eV on average, and was up to about 1 eV too narrow in ionic ones."}, "notes": ["HSE06's band edges were sought on its k-mesh, at points where the ground state's bands lie at or near their edges, and where its own levels pointed to a narrower gap. So a place that symmetry doesn't fix is usually taken from those bands, and is only rough.", "The change that spin–orbit coupling makes to the gap is from HSE06 made self-consistent with it.", "In our tests on 16 gaps under 4 eV, HSE06 with the coupling was 0.2 eV narrower than measured on average, and it can be 1 eV narrower in an ionic crystal.", "Coordinates of k are in the reciprocal axes of the conventional cell."], "structure": {"cell": {"a": 10.547, "b": 6.718, "c": 8.143, "beta": 96.35}, "sites": [["Cs", "2a", 0, 0, 0], ["Cs", "2a", 0.332, 0, 0.2838], ["Cs", "2a", 0.658, 0, 0.6483], ["K", "2a", 0.6673, 0, 0.1453], ["Bi", "2a", 0.0043, 0, 0.4529], ["Bi", "2a", 0.3017, 0, 0.8061], ["O", "2a", 0.1128, 0, 0.6856], ["O", "4b", 0.0878, 0.2307, 0.3466], ["O", "4b", 0.2713, 0.2285, 0.9582]], "relaxed_in": "r²SCAN+rVV10", "starting_structure": "a calculated one from the Open Quantum Materials Database"}, "values": {"band_gap_eV": 3.82, "gap_type": "indirect, but nearly direct", "valence_top_at": "Γ", "conduction_bottom_at": "near k = (0.16, 0, −0.34)", "least_direct_gap_eV": 3.84, "least_direct_gap_at": "Γ", "band_gap_with_spin_orbit_eV": 3.69, "gap_type_with_spin_orbit": "indirect", "least_direct_gap_with_spin_orbit_eV": 3.73}, "ground_state": {"method": "r²SCAN+rVV10", "program": "dft", "energy_above_hull_meV_per_atom": 50, "band_gap_eV": 3.0, "band_gap_with_spin_orbit_eV": 2.91, "magnetic_order": "none"}, "notes_on_the_results": {"notes": ["At their nearest, the two edges' k-points lie 0.27 Å⁻¹ apart."]}, "run_times": {"this_property": ["HSE06 single point with band energies, 2 runs (11 atoms, 18 k-points): 16 s (bands at 6 k-points) and 24 s (bands at 2 k-points) on 16 vCPUs (Intel Xeon).", "HSE06+SOC single point with band energies (11 atoms, 18 k-points, bands at 2 k-points): 1.9 min on 16 vCPUs (Intel Xeon).", "Together these used 41 vCPU-minutes."]}}